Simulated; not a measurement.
{"property": "binding energies and charge levels of a defect pair", "host": "crystalline InGaZnO₄, with Ga and Zn ordered in rows", "formula": "InGaZnO4", "space_group": "P2/m", "defect": "Sn on a site of Ga next to Zn on a site of Ga", "symbol": "Sn_Ga–Zn_Ga", "method": "The defects' values and the gaps are calculated by DFT, and not measured. The main ones are the hybrid HSE06's, with PBE0's and r²SCAN's beside them where those were obtained. The program is the DFT code, a plane-wave PAW code, at 420 eV, with one mean-value k-point in each supercell. In every functional the cell is held at r²SCAN's lattice, and the host's sites and the distances between them are r²SCAN's. At each charge r²SCAN relaxed many starts in the small cell (sites, bonds made or broken, spins and random moves), and the best of those in the main cell. HSE06 then relaxed the best few at the charges that might be stable, with further starts where a carrier might settle on one atom. PBE0, whose gap is wider, relaxed HSE06's lowest states again. Charged cells have Kumagai and Oba's correction (Phys. Rev. B 89, 195205), by our own code, with the static permittivity. Band edges are the perfect crystal's in the same functional, a hybrid's from a coarse mesh plus r²SCAN's change to a fine one, and they aren't shifted to the measured gap. As a check of the size, r²SCAN's lowest structures were relaxed again in the large cell. There is no spin–orbit coupling, dispersion term or vibrational energy. Each run's spin is collinear and fixed. Open shells with no net spin were tried only on dangling bonds in a covalent crystal, or where some moments had turned over by themselves. Holes on separate anions were mostly tried only with parallel spins, so their net spin is undecided.", "known_error": "Against 60 measured levels of pairs, most of them in Si and none a deep one in an oxide, this method's HSE06 missed by 0.09 eV on average and by at most 0.42, so close levels or spins may be in the wrong order, and 14 of the 60 came out metastable or at or beyond a band's edge. Against 18 measured binding energies HSE06 missed by 0.21 eV on average and by at most 0.74, nearly always binding too strongly. Other functionals' values weren't checked against measurements. Levels in wide-gap oxides and nitrides are probably less sure, since they move with the share of exact exchange. The large cell moved about 95% of r²SCAN's levels and bindings by 0.09 eV or less, though it tends to move a layered host's further. Searching 61 defects again, with three times the random moves, found a lower state in HSE06 for 5 of them, by 0.2 to 0.5 eV, and at 7 of 183 stable charges.", "definitions": "The two parts are nearest neighbours of their kinds of site, and an interstitial lies beside its partner or on an atom beside it. A binding energy is the separate parts' energy less the pair's, so it's positive where they attract. At a fixed charge the parts share it in the cheapest way that their counted states allow, which may leave a hole (h⁺) or an electron (e⁻) to the crystal. At a given Fermi level each has its own stable charge, and electrons come and go at that level. A neutral defect is the lowest of its neutral state and its charged ones with their carriers given to the crystal, at the band's edge or self-trapped. Each charge has the lowest sites, shape and spin that were found for it, so a level may join states on unlike sites. Levels are thermodynamic. Stable charges, structures and unlabelled values are HSE06's. A level at or just beyond an edge is of a localised state, and may lie inside the real gap, above all where HSE06's is too narrow. Another functional's values are for the same charges, from its own valence band, and may lie outside its own gap. They're left out where no such state was obtained in it, or its lowest isn't counted. A state isn't counted if a carrier has over 30% of its weight spread on the far half of the atoms, so shallow, hydrogen-like levels are missing, and such a donor or acceptor shows as charged across the gap. Nor is one in which the host breaks down at an extreme charge, by joining its anions with more holes than the parts bring or by further atoms leaving their sites, though most that have a milder charge's shape do count, as do most pairs with v_O at +2. Such states weren't searched in full. A state's energy is its cell's less the perfect cell's, with its electrons exchanged at the valence band's top and no reservoir for its atoms. Its nearest atoms are in Å from its middle. An atom's moment is the spin in its share of the cell, which can be a neighbour's dangling bond's. A small v is a vacancy.", "notes_with_values_in_HSE06_unless_they_name_another_method": [], "band_gap_eV": {"HSE06": 2.98, "PBE0": 3.68, "r2SCAN": 1.78}, "binding_energies": {"at_fixed_charge": [{"reaction": "Sn_Ga(+1) + Zn_Ga(0) → Sn_Ga–Zn_Ga(+1)", "binding_eV": {"HSE06": 0.11, "PBE0": 0.11, "r2SCAN": 0.24, "r2SCAN_in_the_large_cell": 0.27}}, {"reaction": "Sn_Ga(+1) + Zn_Ga(-1) → Sn_Ga–Zn_Ga(0)", "binding_eV": {"HSE06": 0.55, "PBE0": 0.55, "r2SCAN": 0.54, "r2SCAN_in_the_large_cell": 0.55}}], "by_fermi_level_in_HSE06": [{"fermi_level": "the valence band's top", "reaction": "Sn_Ga(+1) + Zn_Ga(+1) + e⁻ → Sn_Ga–Zn_Ga(+1)", "binding_eV": {"HSE06": 0.06}}, {"fermi_level": "mid-gap", "reaction": "Sn_Ga(+1) + Zn_Ga(-1) → Sn_Ga–Zn_Ga(0)", "binding_eV": {"HSE06": 0.55}}, {"fermi_level": "the conduction band's bottom", "reaction": "Sn_Ga(+1) + Zn_Ga(-1) → Sn_Ga–Zn_Ga(0)", "binding_eV": {"HSE06": 0.55}}], "between_neutral_defects_in_HSE06": {"binding_eV": {"HSE06": 2.92}, "with_their_carriers_in_the_crystal": ["Sn_Ga(+1)"]}, "further_apart_in_r2SCAN": {"charge": 0, "about": "Some pairings beyond nearest neighbours, on the nearest pair's kinds of site, each relaxed once at its spin, with no search. A negative energy means that it's bound more strongly.", "pairings": [{"sites_apart_Å": 4.51, "energy_above_the_nearest_pair_eV": {"r2SCAN": 0.24}}, {"sites_apart_Å": 4.61, "energy_above_the_nearest_pair_eV": {"r2SCAN": 0.25}}]}}, "stable_charges_in_HSE06": [1, 0], "charge_transition_levels": [{"transition": "(+1/0)", "above_valence_band_eV": {"HSE06": 0.18, "PBE0": 0.56, "r2SCAN": -0.1, "r2SCAN_in_the_large_cell": -0.08}, "below_conduction_band_in_HSE06_eV": 2.81}], "parts_alone": {"Sn_Ga": {"stable_charges_in_HSE06": [1], "charge_transition_levels": []}, "Zn_Ga": {"stable_charges_in_HSE06": [1, 0, -1], "charge_transition_levels": [{"transition": "(+1/0)", "above_valence_band_eV": {"HSE06": 0.05, "PBE0": 0.43, "r2SCAN": -0.11}, "below_conduction_band_in_HSE06_eV": 2.93}, {"transition": "(0/-1)", "above_valence_band_eV": {"HSE06": 0.61, "PBE0": 1.0, "r2SCAN": 0.21, "r2SCAN_in_the_large_cell": 0.2}, "below_conduction_band_in_HSE06_eV": 2.37}]}}, "states": [{"method": "HSE06", "charge": 2, "stable_for_fermi_levels_eV": null, "net_spin_μB": 2, "structure": "One Sn lies on a 5-fold site of Ga, with 5 O at 1.96 to 2.13 Å. One Zn lies on a 5-fold site of Ga, with 4 O at 1.91 to 2.01 Å. Those two atoms are 3.35 Å apart. Its largest moments, in μB, are 0.80 on O and 0.32 on O.", "energy_eV": {"HSE06": -1777.937}, "of_which_Kumagai_Oba_correction_eV": 0.601}, {"method": "HSE06", "charge": 1, "stable_for_fermi_levels_eV": [0.0, 0.18], "net_spin_μB": 1, "structure": "One Sn lies on a 5-fold site of Ga, with 5 O at 1.97 to 2.06 Å. One Zn lies on a 5-fold site of Ga, with 5 O at 1.95 to 2.30 Å. Those two atoms are 3.14 Å apart. Its largest moments, in μB, are 0.79 on O.", "energy_eV": {"HSE06": -1778.173}, "of_which_Kumagai_Oba_correction_eV": 0.194, "nearest_atoms": ["Sn -0.84 -0.42 1.26", "Zn 0.84 0.42 -1.26", "O 0.79 0.53 -3.21", "O 2.50 -0.53 -0.87", "O 0.83 0.61 1.03", "O -2.54 0.61 1.14", "O -0.80 -2.40 1.16", "O -0.90 -0.47 -0.80", "O -0.85 -0.43 3.28", "O 0.72 2.51 -1.03"], "next_state_found": {"method": "HSE06", "higher_by_eV": {"HSE06": 0.03}, "net_spin_μB": 1, "structure": "One Sn lies on a 5-fold site of Ga, with 5 O at 1.96 to 2.13 Å. One Zn lies on a 5-fold site of Ga, with 4 O at 1.93 to 2.01 Å. Those two atoms are 3.38 Å apart. Its largest moments, in μB, are 0.79 on O."}}, {"method": "HSE06", "charge": 0, "stable_for_fermi_levels_eV": [0.18, 2.98], "net_spin_μB": 0, "structure": "One Sn lies on a 5-fold site of Ga, with 5 O at 1.95 to 2.06 Å. One Zn lies on a 5-fold site of Ga, with 5 O at 1.98 to 2.39 Å. Those two atoms are 3.18 Å apart.", "energy_eV": {"HSE06": -1777.997}, "of_which_Kumagai_Oba_correction_eV": 0, "nearest_atoms": ["Sn -0.84 -0.49 1.25", "Zn 0.84 0.49 -1.25", "O 0.84 0.48 1.14", "O 0.80 0.46 -3.23", "O 2.49 -0.57 -0.89", "O 0.75 2.44 -0.89", "O -2.54 0.55 1.13", "O -0.80 -2.48 1.12", "O -0.88 -0.51 3.28", "O -0.89 -0.51 -0.81"], "next_state_found": {"method": "HSE06", "higher_by_eV": {"HSE06": 0.15}, "net_spin_μB": 0, "structure": "One Sn lies on a 5-fold site of Ga, with 5 O at 1.95 to 2.13 Å. One Zn lies on a 5-fold site of Ga, with 5 O at 1.97 to 2.34 Å. Those two atoms are 3.37 Å apart."}}], "search": {"charges_tried": [-2, -1, 0, 1, 2], "r2SCAN_relaxations_in_the_small_cell": 235, "r2SCAN_relaxations_in_the_main_cell": 16, "HSE06_relaxations": 13}, "host_crystal": {"lattice": "relaxed in r²SCAN", "primitive_cell_Å": ["6.6339 0.0247 0.0277", "-1.6478 2.8541 0.0000", "1.6985 0.9806 8.6079"], "atoms_Å": ["Ga 1.6543 2.8578 0.0470", "In 1.6927 2.8800 5.5759", "Ga 0.0327 1.9216 2.4968", "O 1.6350 2.8467 2.2002", "O 0.0520 1.9327 0.3436", "O 6.6606 1.9428 4.4664", "O 5.0066 0.9878 6.7130", "Zn 1.6929 0.9774 8.5639", "In 5.0097 2.8923 5.5897", "Zn 3.3403 1.9285 2.5878", "O 5.0529 2.9173 2.3209", "O 3.2680 1.8868 0.2505", "O 3.3670 1.9440 4.5695", "O 1.6662 0.9620 6.5822"], "static_permittivity_in_r2SCAN_xx_yy_zz": [9.2, 9.1, 17.2], "supercells": {"small": {"atoms": 84, "nearest_image_Å": 9.9}, "main": {"atoms": 168, "nearest_image_Å": 13.2, "matrix": [[-2, -3, 1], [0, 3, -1], [-1, -3, -1]], "k_point": [0.147, 0.187, -0.292]}, "large": {"atoms": 336, "nearest_image_Å": 17.3}}}, "run_times": ["search of many r²SCAN relaxations, four at a time, in the small cell, 8 runs (84 atoms): 518 to 1,625 s each on 16 vCPUs (AMD EPYC).", "r²SCAN relaxation, in the main cell, 19 runs: 68 to 263 s each on 8 vCPUs (AMD EPYC, Intel Xeon).", "HSE06 band edges, in the primitive cell (14 atoms): 20 s on 32 vCPUs (AMD EPYC).", "r²SCAN band edges, in the primitive cell, 2 runs (14 atoms): 8 to 75 s each on 32 vCPUs (AMD EPYC).", "HSE06 relaxation, in the main cell, 14 runs: 7 to 37 s each on one H100.", "r²SCAN relaxation, in the large cell: 64 s on 32 vCPUs (AMD EPYC).", "r²SCAN relaxation, in the large cell, 2 runs: 6 to 10 s each on one H100.", "PBE0 relaxation, in the main cell, 3 runs: 7 to 12 s each on one H100.", "PBE0 band edges, in the primitive cell (14 atoms): 19 s on 32 vCPUs (AMD EPYC)."]}